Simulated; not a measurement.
{"formula": "(NH4)2Cd3(SO4)3(OH)2·2H2O", "space_group": "Cmc2_1", "property": "effective masses", "method": {"name": "r²SCAN+rVV10 without spin–orbit coupling or phonons, as the bare bands' conductivity masses, averaged over each edge's carriers at 300 K", "program": "The DFT code and BoltzTraP2 26.3.1", "known_error": "We have no test on bands as narrow as its holes', whose masses depend strongly on the functional, and whose real carriers often hop as small polarons, while in our tests the electrons' masses of 12 semiconductors were 8% off HSE06's."}, "notes": ["The layers lie in the bc plane.", "A carrier's mass is the harmonic mean over directions.", "The distance to the next band is the least at one k-point, among the states within 0.1 eV of the edge.", "Coordinates of k are in the reciprocal axes of the conventional cell.", "The remaining notes are on the crystal's structure and ground state.", "The gap in r²SCAN+rVV10 is typically 20 to 30% too narrow, by our tests."], "values": {"electron_mass_mₑ": 0.55, "electron_masses_by_direction_mₑ": {"along c": 0.5, "along b": 0.52, "along a": 0.65}, "electron_mass_within_layers_mₑ": 0.51, "electron_density_of_states_mass_mₑ": 0.54, "effective_density_of_conduction_states_at_300_K_per_cm3": 1e+19, "conduction_bottom_at": "Γ", "distance_to_the_next_conduction_band_eV": 1.45, "hole_mass_mₑ": 13, "hole_masses_by_direction_mₑ": {"along c": 7.5, "along b": 20, "along a": 24}, "hole_mass_within_layers_mₑ": 11, "hole_density_of_states_mass_mₑ": 15, "effective_density_of_valence_states_at_300_K_per_cm3": 1.4e+21, "valence_top_at": "near k = (1, 0, 0.41)", "distance_to_the_next_valence_band_eV": 0.0}, "structure": {"cell": {"a": 18.708, "b": 7.858, "c": 9.939}, "sites": [["N", "8b", 0.1977, 0.0368, 0.0019], ["H", "4a", 0, 0.1804, 0.482], ["H", "4a", 0, 0.4725, 0.2309], ["H", "8b", 0.0942, 0.1707, 0.28], ["H", "8b", 0.1583, 0.0345, 0.4567], ["H", "8b", 0.1732, 0.2429, 0.2837], ["H", "8b", 0.1811, 0.1591, 1.0172], ["H", "8b", 0.2142, 0.0195, 0.5899], ["H", "8b", 0.2407, 0.0341, 0.9376], ["Cd", "4a", 0, 0.1889, 0.744], ["Cd", "8b", 0.089, 0.4535, 0.4508], ["S", "4a", 0, 0.1919, 0.0744], ["S", "8b", 0.1779, 0.2932, 0.7365], ["O", "4a", 0, 0.0684, 0.9619], ["O", "4a", 0, 0.0999, 0.2061], ["O", "4a", 0, 0.2866, 0.532], ["O", "4a", 0, 0.46, 0.8122], ["O", "8b", 0.065, 0.2988, 0.0704], ["O", "8b", 0.1222, 0.1594, 0.7446], ["O", "8b", 0.131, 0.2153, 0.3397], ["O", "8b", 0.1625, 0.4147, 0.6274], ["O", "8b", 0.1819, 0.3868, 0.8673], ["O", "8b", 0.2473, 0.2081, 0.7117]], "relaxed_in": "r²SCAN+rVV10", "starting_structure": "a calculated one from the Materials Project"}, "ground_state": {"method": "r²SCAN+rVV10", "program": "dft", "energy_above_hull_meV_per_atom": 1, "magnetic_order": "none"}, "notes_on_the_results": {"notes": ["The valence band comes within 0.02 eV of its top at Γ too."]}, "run_times": {"this_property": ["r²SCAN+rVV10 single point with band energies, 6 runs (76 atoms, 3×3×3 k-mesh): from 14 s (bands at 1 k-point) to 4.5 min (bands at 320 k-points) on 16 vCPUs (AMD EPYC), summing to 13 min.", "BoltzTraP2, band interpolation and Boltzmann transport (76 atoms, 13 bands, 282 irreducible k-points): 6 s on 4 vCPUs (AMD EPYC).", "Together these used 3.6 vCPU-hours."]}}